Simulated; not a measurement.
{"formula": "Y4Ru2Pt", "space_group": "R-3m", "property": "Bader charges", "method": {"name": "r²SCAN, with Bader's analysis of the density", "program": "our DFT code", "known_error": "In our tests on over 100 crystals, our DFT code's and VASP's mean charges of an element differed by 0.01 e in the median, and by about 0.3 e at most, in perchlorates, where our DFT code's match a calculation with all the electrons."}, "notes": ["Sites are numbered by element in the order of the structure's list, and are given only where an element's atoms differ by 0.05 e or more.", "A Bader charge is not an oxidation state: in a salt it's usually smaller, and in an alloy it also counts how the atoms share the space.", "Our own script averages the atoms' charges, and gives any maximum of the density on a bond between two like atoms of a non-metal or metalloid to those atoms.", "Electrons between the atoms, as in an electride, count as an atom's unless the density has a maximum there.", "The values leave out spin–orbit coupling."], "structure": {"cell": {"a": 4.815, "c": 23.501}, "sites": [["Y", "6c", 0, 0, 0.1271], ["Y", "6c", 0, 0, 0.3778], ["Ru", "6c", 0, 0, 0.2517], ["Pt", "3a", 0, 0, 0]], "relaxed_in": "r²SCAN", "starting_structure": "a calculated one from the Alexandria database"}, "values": {"mean_charges_e": {"Y": 1.49, "Ru": -2.1, "Pt": -1.77}, "charges_of_unlike_sites_e": {"Y1": 1.44, "Y2": 1.55}, "mean_basin_volumes_Å3": {"Y": 16.5, "Ru": 32.3, "Pt": 26.7}}, "ground_state": {"method": "r²SCAN", "program": "our DFT code", "energy_above_hull_meV_per_atom": 67, "magnetic_order": "none"}, "run_times": {"this_property": ["Our DFT code, r²SCAN single point with Bader charges (7 atoms, 500 k-points): 26 s on 4 vCPUs (Intel Xeon)."]}}